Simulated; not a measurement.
{"property": "migration barrier of a dopant or an impurity", "host": "TaN", "host_structure": "WC-type", "guest": "He", "defect": "interstitial He", "definition": "The highest point of the lowest path that was found on which the guest can travel without end in at least one direction, counted from the defect's lowest form (a form is a relaxed local minimum). As for diffusion in equilibrium, the path needn't pass through that form, though a guest that starts there has to get out of it first. The guest may take a host atom's site while that atom stays beside it (within 3.3 Å for the lowest form, unless the path has a lower one, and about 4.7 Å on the way). It leaves out the energy to form the defect, and any trapping at others.", "method": "Plane-wave PAW DFT in our DFT code, on the host's r²SCAN lattice, with the supercell fixed and all atoms free. Forms were relaxed from many starts and joined by climbing-image elastic bands, in r²SCAN at 420 eV, in 96 sites with 2×2×2 k-points. In all it took 12 relaxations and 12 bands in r²SCAN. r²SCAN's barrier is from single points on the deciding structures, at 520 eV with 5×5×4 k-points. It has no spin polarisation. There is no zero-point, thermal, spin–orbit or added dispersion term.", "known_errors": "r²SCAN missed 13 measured barriers of H, C, N and O in elemental metals by 0.18 eV on average (at worst 0.60 too high). No compound was checked. The search can miss a lower form or path. A second one, with other random starts and twice the effort, moved 3 of 97 barriers by over 0.1 eV. VASP, on the same structures, came within 0.02 eV of 18 r²SCAN barriers of closed-shell defects in hosts with a gap, on average, and 0.11 at worst.", "migration_barrier_eV": {"r2SCAN": 1.13}, "r2SCAN_barrier_is_for_travel": "along [0 0 1]", "directions": {"about": "These are r²SCAN's as relaxed, and those by extent count from form A. Directions and planes are in the conventional cell, and stand for their equivalents, which together may span more dimensions than one path does. All but the lowest had a lighter search, and so are upper bounds.", "r2SCAN_barriers_by_extent_of_travel_eV": {"along [0 0 1]": 1.02, "in all three dimensions": 2.53}}, "path": {"about": "Structures and energies here are r²SCAN's as relaxed, before the final single points, and energies count from form A. A letter stands for all of a form's copies by symmetry, and a hop may be taken either way. Up to five of the lowest forms are listed, with those on the path. Other atoms than those named may lie well off their sites.", "forms": {"A": {"r2SCAN_energy_eV": 0.0, "is": "He between the sites. Nearest to the guest are 3 N at 1.83 Å and 6 Ta at 2.25 Å."}, "B": {"r2SCAN_energy_eV": 0.87, "is": "He between the sites. Nearest to the guest are 3 Ta at 1.85 to 1.86 Å and 6 N at 2.23 to 2.24 Å."}}, "hops": [{"hop": 1, "between": ["A", "B"], "largest_moves": "He by 1.4 Å", "r2SCAN_energies_along_it_eV": [0.0, 0.17, 0.73, 1.02, 0.87], "is_the_highest": true}], "a_sequence_of_hops_that_repeats": [1, 1], "at_the_highest_saddle": "Nearest to the guest are 3 Ta at 1.92 to 1.93 Å and 3 N at 1.96 Å."}, "r2SCAN_as_relaxed_by_sites_in_the_supercell_eV": {"96": 1.02}, "structures": {"about": "The cells are the host's r²SCAN ones. The atoms are those within 4.5 Å of the guest, in Å from it, as r²SCAN relaxed them. The saddle needn't lie beside the lowest form.", "space_group": "P-6m2 (187)", "conventional_cell_ang": [[2.936, 0.0, 0.0], [-1.468, 2.543, 0.0], [0.0, 0.0, 2.885]], "supercell_ang": [[0.0, -10.171, 0.0], [-8.808, 5.085, 0.0], [0.0, 0.0, -11.538]], "lowest_form": ["He 0.00 0.00 0.00", "N 1.59 0.92 0.00", "N -1.59 0.92 0.00", "N 0.00 -1.83 0.00", "Ta 0.00 1.72 -1.45", "Ta -1.49 -0.86 -1.45", "Ta 0.00 1.72 1.45", "Ta 1.49 -0.86 -1.45", "Ta -1.49 -0.86 1.45", "Ta 1.49 -0.86 1.45", "N 1.47 0.85 -2.88", "N -1.47 0.85 -2.88", "N 0.00 -1.70 -2.88", "N 1.47 0.85 2.88", "N -1.47 0.85 2.88", "N 0.00 -1.70 2.88", "N 0.00 3.39 0.00", "N 2.94 -1.70 0.00", "N -2.94 -1.70 0.00", "Ta -2.95 1.71 -1.45", "Ta -2.95 1.71 1.45", "Ta 0.00 -3.41 -1.45", "Ta 2.95 1.71 -1.45", "Ta 0.00 -3.41 1.45", "Ta 2.95 1.71 1.45", "N 0.00 3.39 -2.88", "N 0.00 3.39 2.89", "N 2.94 -1.70 -2.88", "N -2.94 -1.70 -2.88", "N 2.94 -1.70 2.89", "N -2.94 -1.70 2.89", "N 2.95 3.40 0.00", "N 4.42 0.85 0.00"], "highest_saddle": ["He 0.00 0.00 0.00", "Ta -0.01 1.82 -0.61", "Ta 1.57 -0.92 -0.61", "Ta -1.59 -0.92 -0.61", "N 1.52 0.88 0.88", "N -1.53 0.87 0.88", "N -0.01 -1.76 0.88", "N 1.45 0.84 -2.01", "N -0.01 -1.69 -2.01", "N -1.47 0.84 -2.01", "Ta 1.47 -0.85 2.29", "Ta 0.00 1.70 2.29", "Ta -1.48 -0.85 2.29", "Ta 2.94 1.69 -0.58", "Ta -2.95 1.70 -0.59", "Ta -0.01 -3.40 -0.59", "N -0.01 3.40 0.85", "N 2.95 -1.71 0.85", "N -2.96 -1.71 0.85", "Ta -0.01 1.69 -3.47", "Ta 1.46 -0.85 -3.47", "Ta -1.47 -0.85 -3.47", "N -0.01 3.41 -2.03", "N 2.95 -1.71 -2.03", "N -2.96 -1.71 -2.03", "N 1.46 0.84 3.74", "Ta 2.94 1.70 2.30", "N -1.47 0.84 3.73", "N 0.00 -1.70 3.73", "Ta -2.95 1.70 2.30", "Ta 0.00 -3.40 2.30"]}, "warnings_in_any_run_including_those_set_aside": {"cutoff_below_recommended": "The cutoff of 520 eV is below the recommended 700 eV.", "neb_end_point": "The last end point is at least 0.538 eV higher than another geometry on the same side of the energy maximum, so the barrier from this end point is underestimated."}, "run_times": ["a stretch of the search, which is many r²SCAN relaxations and elastic bands, in our DFT code (97 atoms): 5,109 s on 16 vCPUs (AMD EPYC).", "r²SCAN single point, at the higher cutoff and on the finer mesh, in our DFT code, 2 runs (97 atoms): 265 to 350 s each on 16 vCPUs (AMD EPYC)."]}